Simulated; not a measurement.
{"formula": "Sr2Cr(CO3)F5", "space_group": "P2_1/c", "property": "magnetic ground state among collinear orders", "method": {"name": "r²SCAN+U (U = 1 eV on Cr)", "program": "dft", "known_error": "On oxides and halides with a U in our tests, it told rightly whether a magnet has a net moment or is an antiferromagnet in 158 of 184, missed measured ordered moments by 0.3 μB on average, and gave an order to 10 of 11 that really have none. Its competing phases and elements may have used any of our builds. Put on one zero, their energies agreed within 0.13 meV per atom in nine of ten, but about one magnetic run in fifty ended in another state."}, "notes": ["The moments are spins alone, and a site's is that within a sphere whose radius is about 0.4 of its atom's shortest bond.", "In our tests on five chlorides and bromides, the gap in r²SCAN with a U was up to 1.5 eV too narrow. We have tested no fluoride, whose gap may be several eV too narrow."], "caution": "Some of these results are doubtful; see the notes after them.", "values": {"magnetic_order": "ferromagnetic", "kind_of_order_is_decided_in_this_method": false, "net_moment_μB_per_formula_unit": 3.0, "magnetisation_T": 0.22, "site_moments_μB": {"Cr": 2.39}, "list_of_orders": [{"order": "parallel spins", "energy_meV_per_magnetic_atom": 0}, {"order": "spins opposed in half of the Cr–Cr pairs at 5.13 Å, none at 5.42 Å and none at 5.52 Å", "energy_meV_per_magnetic_atom": 0.0}, {"order": "spins opposed in all of the Cr–Cr pairs at 5.13 Å, none at 5.42 Å and none at 5.52 Å", "energy_meV_per_magnetic_atom": 0.0}, {"order": "spins opposed in none of the Cr–Cr pairs at 5.13 Å, all at 5.42 Å and all at 5.52 Å", "energy_meV_per_magnetic_atom": 0.1}]}, "structure": {"cell": {"a": 5.518, "b": 8.792, "c": 13.646, "beta": 105.71}, "sites": [["Sr", "4e", 0.1918, 0.1076, 0.4033], ["Sr", "4e", 0.1925, 0.6407, 0.4124], ["Cr", "4e", 0.3044, 0.6293, 0.6691], ["C", "4e", 0.3197, 0.1251, 0.6378], ["O", "4e", 0.0875, 0.1213, 0.5843], ["O", "4e", 0.3648, 0.1303, 0.7354], ["O", "4e", 0.4953, 0.1237, 0.5926], ["F", "4e", 0.0226, 0.1289, 0.9331], ["F", "4e", 0.1688, 0.7163, 0.236], ["F", "4e", 0.1745, 0.035, 0.2289], ["F", "4e", 0.3921, 0.7162, 0.085], ["F", "4e", 0.4146, 0.0128, 0.0846]], "relaxed_in": "r²SCAN+U (U = 1 eV on Cr)", "starting_structure": "a calculated one from the Materials Project"}, "ground_state": {"method": "r²SCAN+U", "program": "dft", "energy_above_hull_meV_per_atom": 0}, "notes_on_the_results": {"notes": ["By their coarse meshes of k-points, the list's energies can be several meV off.", "The lowest orders that were compared lie within 1 meV per magnetic atom of each other, so in this method the crystal would order only below about 10 K, if at all, unless other pairs of spins couple more strongly.", "The magnetic order is undecided, since the lowest states are too close to rank with confidence. One of them has opposed spins and no net moment, and the values are for another.", "This is the lowest state found from 14 collinear starts. The list's distances and energies, per Cr, are from rougher runs with fewer k-points, on the structure relaxed from parallel spins. The gap depends on the order: in r²SCAN+U and on the same k-points, another state, with opposed spins and no net moment, has a gap that is 0.08 eV wider. The list leaves out further states, from +0.1 up."]}}